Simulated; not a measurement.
{"formula": "Cu3Au8Al2", "space_group": "C2/m", "property": "relaxed structure and formation energy", "method": {"name": "r²SCAN", "program": "dft", "known_error": "On alloys and other crystals with few anions or none in our tests, it missed measured formation enthalpies by 0.05 eV per atom and volumes by 1.5% on average. Its competing phases and elements may have used any of our builds. Put on one zero, their energies agreed within 0.13 meV per atom in nine of ten, but about one magnetic run in fifty ended in another state."}, "notes": ["A learned potential took the relaxation's first steps, and DFT finished it. No distortion of lower symmetry was looked for, except any that an order of spins or orbitals brings, so the crystal may be unstable against one.", "The values with spin–orbit coupling rest on a further run, with no atom moved. All the others leave it out.", "The hull is built from a list of measured and predicted phases of these elements, in the same method. Most of those were relaxed by a learned potential and then loosely by DFT, which in a few left the potential's cell as it was.", "In our tests the cohesive energies of 22 transition metals missed by 0.4 eV per atom on average, and a compound carries its elements' errors in proportion.", "The states at the Fermi level are averaged over about 0.1 eV.", "A label such as Cu1 counts that element's sites, in the structure's order.", "The formation energy is relative to fcc Cu, fcc Au and fcc Al.", "Our list of phases has no other structure of this formula, so none was compared."], "structure": {"cell": {"a": 10.889, "b": 7.328, "c": 5.522, "beta": 99.38}, "sites": [["Cu", "2a", 0, 0, 0], ["Cu", "4h", 0, 0.1673, 0.5], ["Au", "4i", 0.1941, 0, 0.3206], ["Au", "4i", 0.4133, 0, 0.6505], ["Au", "8j", 0.1222, 0.3035, 0.9184], ["Al", "4i", 0.1955, 0, 0.7761]], "relaxed_in": "r²SCAN", "before_relaxation": {"source": "a calculated one from the Alexandria database", "space_group": "C2/m", "cell": {"a": 11.131, "b": 7.391, "c": 5.54, "beta": 99}, "sites": [["Cu", "2a", 0, 0, 0], ["Cu", "4h", 0, 0.1671, 0.5], ["Au", "4i", 0.1933, 0, 0.3183], ["Au", "4i", 0.4115, 0, 0.6475], ["Au", "8j", 0.1221, 0.3041, 0.9174], ["Al", "4i", 0.1959, 0, 0.7764]]}}, "values": {"formation_energy_eV_per_atom": -0.126, "energy_above_hull_meV_per_atom": 59, "cohesive_energy_eV_per_atom": 3.68, "band_gap_eV": 0.0, "states_at_fermi_level_per_eV_per_atom": 0.33, "unenhanced_sommerfeld_coefficient_mJ_per_K2_per_mol_of_atoms": 0.78, "density_g_per_cm3": 13.9, "volume_Å3_per_atom": 16.72, "magnetic_order": "none", "formation_energy_with_spin_orbit_eV_per_atom": -0.133, "band_gap_with_spin_orbit_eV": 0.0, "states_at_fermi_level_with_spin_orbit_per_eV_per_atom": 0.34, "dimensions_of_bonding": 3, "is_polar": false, "nearest_neighbours_Å": {"Cu–Cu": 2.45, "Au–Al": 2.51, "Cu–Au": 2.53}, "neighbours": {"Cu1": "6 Au (2 at 2.53 and 4 at 2.67 Å), 2 Al at 2.63 Å and 4 Cu at 3.02 Å", "Cu2": "3 Cu (1 at 2.45 and 2 at 3.02 Å), 6 Au (2 at 2.66, 2 at 2.76 and 2 at 2.79 Å) and 2 Al at 2.70 Å", "Au1": "2 Al at 2.51 and 3.01 Å, 3 Cu (1 at 2.53 and 2 at 2.76 Å) and 5 Au (1 at 2.76, 2 at 2.95 and 2 at 3.15 Å)", "Au2": "1 Al at 2.58 Å, 6 Au at 2.71 to 2.89 Å and 2 Cu at 2.79 Å", "Au3": "2 Al at 2.53 and 2.79 Å, 2 Cu at 2.66 and 2.67 Å and 7 Au at 2.86 to 3.15 Å", "Al": "7 Au at 2.51 to 3.01 Å and 3 Cu (1 at 2.63 and 2 at 2.70 Å)"}, "lowest_mixture_of_other_formulas": [{"formula": "CuAu3Al", "space_group": "Cmcm", "share_of_atoms": 0.462, "formation_energy_eV_per_atom": -0.223, "structure_is_from": "Alexandria"}, {"formula": "Cu2Au6Al", "space_group": "Fmmm", "share_of_atoms": 0.415, "formation_energy_eV_per_atom": -0.151, "structure_is_by_analogy": true}, {"formula": "Cu3Au4Al", "space_group": "I4/mmm", "share_of_atoms": 0.123, "formation_energy_eV_per_atom": -0.16, "structure_is_from": "Alexandria"}], "energy_above_that_mixture_meV_per_atom": 59}, "notes_on_the_results": {"notes": ["No lower state came from starting with parallel spins."]}, "run_times": {"relaxation_and_ground_state": ["The learned potential PET-MAD, first guess at the structure, which DFT may not use (13 atoms): 19 s on 4 vCPUs (AMD EPYC).", "r²SCAN single point, 2 runs (13 atoms): 16 s (48 k-points, spin-polarised) and 32 s (180 k-points, light settings) on 4 vCPUs (Intel Xeon).", "r²SCAN single point, 3 runs (13 atoms): from 13 s (180 k-points, spin-polarised, light settings) to 29 s (448 k-points) on 16 vCPUs (Intel Xeon), summing to 62 s.", "r²SCAN relaxation, 2 runs (13 atoms, 5 steps): 18 s (192 k-points) and 33 s (448 k-points) on 16 vCPUs (Intel Xeon).", "r²SCAN single point with band energies (13 atoms, 216 k-points, bands at 297 k-points): 45 s on 16 vCPUs (Intel Xeon).", "r²SCAN single point with density of states (13 atoms, 90 k-points, 720-point k-mesh for the density of states): 21 s on 16 vCPUs (Intel Xeon).", "r²SCAN+SOC single point with density of states (13 atoms, 90 k-points, 720-point k-mesh for the density of states): 66 s on 16 vCPUs (Intel Xeon).", "Together these used 70 vCPU-minutes."]}}